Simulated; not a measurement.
{"formula": "CsTl", "space_group": "Fddd", "property": "surface energy and band edges", "of": {"face": "(0 1 1)", "termination": "Cs, with Cs at 0.12 Å and Cs at 0.41 Å beneath it as cut"}, "method": {"name": "r²SCAN on a slab, with HSE06 for the band edges that are marked so", "program": "dft", "known_error": "In our tests on ten faces, ionisation energies were on average 0.4 eV off in HSE06 and 0.8 in r²SCAN, and up to 1.1 and 1.7 too low (MgO), and seven faces' affinities 0.3 and 0.4 eV off on average, and up to 0.9 and 1.2; the surface energy is untested."}, "notes": ["The band edges are the crystal's own, and leave out the face's states in the gap.", "The cut breaks 11.8 Cs–Tl (3.77 to 4.47 Å) and 8.2 Cs–Cs (4.22 to 4.86 Å) bonds per nm², for the two new faces together.", "The slab is bare and stoichiometric. A learned potential (PET-OMat) chose its cut and starting positions, from which r²SCAN relaxed it, with its middle held. A reconstruction may have been missed."], "caution": "Some of these results are doubtful; see the notes after them.", "values": {"surface_energy_J_per_m2": 0.16, "ionisation_energy_eV": 1.82, "electron_affinity_eV": 1.36, "ionisation_energy_hse06_eV": 1.93, "electron_affinity_hse06_eV": 1.4, "gap_at_face_eV": 0.35, "empty_surface_states_below_conduction_bottom_eV": 0.11, "tensile_surface_stress_averaged_over_directions_N_per_m": 0.3, "outer_atoms_move_out_from_slab_middle_A": {"Cs": -0.06}}, "structure": {"origin_choice": 2, "cell": {"a": 9.43, "b": 15.169, "c": 32.697}, "sites": [["Cs", "16f", 0.125, 0.2538, 0.125], ["Cs", "16g", 0.125, 0.125, 0.2749], ["Cs", "16g", 0.125, 0.125, 0.466], ["Tl", "16f", 0.125, 0.5027, 0.125], ["Tl", "32h", 0.0596, 0.3719, 0.9283]], "relaxed_in": "r²SCAN", "starting_structure": "a calculated one from the Open Quantum Materials Database", "slab": {"atoms": 72, "thickness_A": 20.6, "surface_cell": {"a": 9.43, "b": 18.02, "gamma": 90.0}}}, "ground_state": {"method": "r²SCAN", "program": "dft", "energy_above_hull_meV_per_atom": 0, "magnetic_order": "none"}, "notes_on_the_results": {"notes": ["The lowest of the face's empty states lies only 1.47 eV under the vacuum level, and so may reach well outside the face.", "The values leave out spin–orbit coupling, which takes the crystal's gap from 0.46 to 0.43 eV, and can move both band edges.", "The remaining notes are on the crystal's structure and ground state.", "The ground state's band edges weren't searched for again with spin–orbit coupling, so its gap with that may be too wide.", "In r²SCAN, a gap as narrow as this crystal's is often half the real one, or less."]}, "run_times": {"this_property": ["The learned potential PET-OMat, first guess at the structure, which DFT may not use (24 atoms): 7 s on 4 vCPUs (AMD EPYC).", "The learned potential PET-OMat, screening and relaxations of candidate slabs, 3 runs (at most 128 atoms): from 50 s (1 face) to 7.5 min (14 faces) on 16 vCPUs (Intel Xeon), summing to 10 min.", "r²SCAN relaxation in a fixed cell, 8 runs (cell with vacuum): from 23 s (24 atoms, 9 k-points, 4 steps) to 2.3 min (48 atoms, 6 k-points, 15 steps) on 16 vCPUs (AMD EPYC), summing to 9.5 min.", "r²SCAN single point, 13 runs: from 14 s (24 atoms, 30 k-points) to 2.3 min (72 atoms, 24 k-points, cell with vacuum) on 16 vCPUs, summing to 9.5 min.", "r²SCAN single point (24 atoms, 4 k-points, cell with vacuum): 16 s on 4 vCPUs (AMD EPYC).", "r²SCAN single point with band energies, 3 runs (cell with vacuum): from 88 s (48 atoms, 16 k-points, bands at 20 k-points) to 3.7 min (72 atoms, 24 k-points, bands at 14 k-points) on 16 vCPUs, summing to 8.8 min.", "r²SCAN single point with band energies (24 atoms, 15 k-points, bands at 1 k-point): 16 s on 4 vCPUs (AMD EPYC).", "HSE06 single point with band energies (24 atoms, 9 k-points, bands at 4 k-points): 36 s on 32 vCPUs (AMD EPYC).", "HSE06 single point, 3 runs (cell with vacuum): from 64 s (24 atoms, 4 k-points) to 7.0 min (48 atoms, 6 k-points) on 16 vCPUs (AMD EPYC), summing to 9.7 min.", "Together these used 13 vCPU-hours.", "These runs were for 4 cuts of its faces together."]}}